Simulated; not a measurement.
{"formula": "Ca4As3", "space_group": "Pbam", "property": "point defect", "of": {"defect": "Se on As's site", "site": ["As", "8i", 0.1631, 0.1763, 0.2335]}, "method": {"name": "r²SCAN+rVV10 supercell at one k-point, searched from several starting structures in PBEsol, corrected for its size, and set against HSE06's band edges", "program": "VASP 6.6.1, with our DFT code for the band edges and the permittivity, and pydefect 0.10.1 for the correction"}, "notes": ["Charges from +1 to −1 were calculated, in a supercell of 56 atoms whose images lie 10.3 Å apart. There, at one mean-value k-point, away from Γ, VASP relaxed twelve defect structures with PBEsol, and then, with r²SCAN+rVV10, the best at each charge that the defect held. A relaxation stops, often at its first step in the second functional, once it is predicted to gain under 4 meV more in the first or 8 meV in the second, and that gain is counted. One that runs out of steps may have up to 50 meV left. The size correction (after Kumagai and Oba) uses a static permittivity of 18 to 24 by axis. Of three sites it is on the one that is lowest at a charge of +1, by 0.03 and 1.31 eV in PBEsol. Its other charges were started only there, and on another site its levels may differ. Of the five sites that As has, only three were calculated.", "Only the nearest neighbours are listed, so longer bonds may be left out."], "caution": "Some of these results are doubtful; see the notes after them.", "structure": {"cell": {"a": 11.48, "b": 12.018, "c": 10.346}, "sites": [["Ca", "4e", 0, 0, 0.1852], ["Ca", "4g", 0.1014, 0.2929, 0], ["Ca", "4g", 0.2261, 0.5766, 0], ["Ca", "4h", 0.1247, 0.1365, 0.5], ["Ca", "8i", 0.0938, 0.7357, 0.2725], ["Ca", "8i", 0.1762, 0.4338, 0.3235], ["As", "4f", 0, 0.5, 0.1218], ["As", "4g", 0.1394, 0.8571, 0], ["As", "4h", 0.0388, 0.5975, 0.5], ["As", "4h", 0.1354, 0.8864, 0.5], ["As", "8i", 0.1631, 0.1763, 0.2335]], "relaxed_in": "r²SCAN+rVV10", "starting_structure": "a measured one from the Crystallography Open Database"}, "values": {"host_band_gap_eV": 1.13, "stable_charges": [1, 0], "further_charges_may_be_stable": true, "transition_levels": [{"charges": "+1/0", "above_valence_band_eV": 0.84, "below_conduction_band_eV": 0.29, "kind": "electron localised at the defect"}], "formation_energy_with_fermi_level_at_valence_band_top_eV": {"+1": -0.18, "0": 0.66}, "formation_energy_with_fermi_level_in_mid_gap_eV": 0.39, "growth_for_these_energies": {"favours_the_defect": "most", "chemical_potentials_from_elements_at_0_K_eV": {"Se": -3.3, "As": -1.4}, "in_equilibrium_with": ["solid Ca₃As₂ from our own calculations", "solid CaSe from the Materials Project"]}, "unpaired_electrons": {"+1": 0, "0": 1}, "capture_of_a_carrier": {"charge_before": 0, "captures": "hole", "zero_phonon_line_eV": 0.84, "relaxation_energy_eV": 0.53, "mean_phonon_energy_meV": 22, "huang_rhys_factor": 24.0, "classical_barrier_to_nonradiative_capture_eV": 0.04, "emission_peak_if_radiative_eV": null, "emission_width_at_300_K_eV": null}}, "ground_state": {"method": "r²SCAN+rVV10", "program": "our DFT code", "energy_above_hull_meV_per_atom": 0, "magnetic_order": "none"}, "notes_on_the_results": {"notes": ["Aligned by the mean electrostatic potential, HSE06's valence-band top lies 0.19 eV below r²SCAN+rVV10's, and its conduction-band bottom 0.18 eV above r²SCAN+rVV10's, whose gap is 0.75 eV with the supercell's settings. Unless it is said below, a deep level stays put while those edges move, so its depth changes by that edge's shift.", "At the level (+1/0) the electron is localised on a bonded pair of As that were 2.54 Å apart. Its energy is taken from the orbital that it fills, in the distorted cell with that orbital empty, since r²SCAN would spread it out, and moves with the conduction-band bottom from r²SCAN to HSE06. It isn't known whether the defect can turn negative, since no starting structure put a second electron into the first one's distortion.", "At a charge of +1, it has 7 Ca at 2.86 to 3.34 Å, where As had 7 Ca at 2.83 to 3.24 Å. At a charge of 0 the defect has the localised electron. It is shared by two As that were already bonded, and hold 31% of its orbital each. Their bond lengthens from 2.54 to 2.92 Å. The first As's 8 bonds to Ca, of 3.01 to 3.43 Å, change by between −0.15 and +0.03 Å.", "At a charge of 0 the defect can capture a hole from the valence-band top, which frees 0.84 eV. The atoms then move, by 2.7 amu^½ Å in mass-weighted distance, and give 0.53 eV to phonons, so the emission peaks at 0.31 eV. Of that relaxation, 0.09 eV is the correction for the cell's size, mostly for the ions' polarisation beyond it. The motion and its forces are only those within the cell. By the forces that set off that motion, the phonons' mean energy is 22 meV, and so the Huang–Rhys factor is 24. That makes the band 0.25 eV wide at half its height in the cold, and 0.40 eV at 300 K. The two states' parabolas cross 0.04 eV up, which is the classical barrier to capture without light. Any error in HSE06's gap passes into these energies. Stiff modes rule the phonons' mean energy, so the Huang–Rhys factor is a lower bound. By these energies so much of what the capture frees goes to phonons that it would hardly give light, so its peak and width are only for information. In our tests in GaN, this method's emission peaks were 0.15 to 0.9 eV too low.", "At a charge of −1 the extra electrons spread widely from each of the search's usual starting structures that settled in PBEsol, whose conduction band lies too low. So four distorted starting structures were relaxed again at a k-point where that band lies 0.44 eV higher. None gave a settled structure with those electrons localised in the gap. A DX centre isn't ruled out.", "With the Fermi level less than 0.18 eV above the valence-band top its energy is below zero, so it would form until it had pushed the Fermi level back.", "The remaining notes are on the crystal's structure and ground state.", "An estimate puts this formula's other structure higher. It rests on a stored DFT result in ABINIT's r²SCAN, shifted by a fit to the scale of our DFT code's r²SCAN+rVV10. Only the shift depends on a structure that a learned potential relaxed.", "At its size, the gap in r²SCAN+rVV10 is typically 20 to 40% too narrow, by our tests, and can be under half the real one."], "on_the_method": {"known_error": "Twenty donors' levels were 0.15 eV from measured ones on average, but the seven deeper than 0.1 eV were 0.4 off and the worst 1.4; formation energies were 0.5 eV off for Schottky and Frenkel pairs, nearly all in halides, and a like calculation of neutral oxygen vacancies was 0.8 eV off."}}, "run_times": {"this_property": ["Our DFT code, r²SCAN single point (56 atoms, 8 k-points): 45 s on 4 vCPUs (AMD EPYC).", "Our DFT code, r²SCAN single point (56 atoms, 36 k-points): 40 s on 16 vCPUs (AMD EPYC).", "Our DFT code, r²SCAN single point with band energies, 2 runs (56 atoms, 3×3×3 k-mesh): 30 s (bands at 8 k-points) and 70 s (bands at 42 k-points) on 16 vCPUs (AMD EPYC).", "Our DFT code, r²SCAN single point with band energies (56 atoms, 3×3×3 k-mesh, bands at 4 k-points): 80 s on 4 vCPUs (Intel Xeon 6975P-C).", "Our DFT code, HSE06 single point with band energies (56 atoms, 4 k-points, bands at 1 k-point): 35 min on 32 vCPUs (Intel Xeon).", "Our DFT code, r²SCAN DFPT Γ-point phonons, permittivity and Born charges with their ground state (56 atoms, 3×3×3 k-mesh, further k-points of its own for the field's response): 28 s on one H100 GPU.", "pydefect, finite-size charge corrections, 16 runs: 2 to 4 s each on 4 vCPUs, summing to 39 s.", "Its runs, timed or not, include those on the perfect crystal, and any on an element, but not those behind its hull of competing phases."]}}